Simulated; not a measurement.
{"formula": "CdZnF4", "space_group": "I4_1/a", "property": "Bader charges", "method": {"name": "r²SCAN, with Bader's analysis of the density", "program": "our DFT code", "known_error": "In our tests on over 100 crystals, our DFT code's and VASP's mean charges of an element differed by 0.01 e in the median, and by about 0.3 e at most, in perchlorates, where our DFT code's match a calculation with all the electrons."}, "notes": ["A Bader charge is not an oxidation state: in a salt it's usually smaller, and in an alloy it also counts how the atoms share the space.", "Our own script averages the atoms' charges, and gives any maximum of the density on a bond between two like atoms of a non-metal or metalloid to those atoms.", "The remaining notes are on the crystal's structure and ground state.", "The gap of a halide in r²SCAN is typically 25 to 35% too narrow, by our tests."], "structure": {"origin_choice": 2, "cell": {"a": 5.221, "c": 10.872}, "sites": [["Cd", "4a", 0, 0.25, 0.125], ["Zn", "4b", 0, 0.25, 0.625], ["F", "16f", 0.1871, 0.0066, 0.2838]], "relaxed_in": "r²SCAN", "starting_structure": "a calculated one, made by putting other elements into a structure from the Materials Project or the Crystallography Open Database and relaxing it with the learned potential PET-OMat"}, "values": {"mean_charges_e": {"Cd": 1.55, "Zn": 1.5, "F": -0.76}, "mean_basin_volumes_Å3": {"Cd": 13.2, "Zn": 9.5, "F": 12.8}}, "ground_state": {"method": "r²SCAN", "program": "our DFT code", "energy_above_hull_meV_per_atom": 22, "magnetic_order": "none"}, "run_times": {"this_property": ["Our DFT code, r²SCAN single point with Bader charges (12 atoms, 245 k-points): 16 s on 4 vCPUs (Intel Xeon)."]}}